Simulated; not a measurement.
{"material": "amorphous As₂₆Si₂₃Te₅₁", "nominal_atomic_percent": {"As": 26.0, "Si": 23.0, "Te": 51.0}, "how_its_cells_were_made": "A learned potential (a NEP) cooled 6 melts of about 100 atoms (starting temperature 1200 K) at 0.7 K/ps, under 0.3 GPa, and another, PET-MAD, annealed them. VASP, in r²SCAN+rVV10 without spin, then relaxed each glass's atoms and volume at 0 K. The melts were cooled under a load, which was chosen to bring six trial glasses near their measured densities. So fast a quench leaves more disorder than a real glass has, and the composition may really crystallise or unmix.", "cell": "Number 4 of 6. One cell's values scatter about the glass's.", "atoms_in_the_cell": {"As": 26, "Si": 23, "Te": 51}, "structure": {"method": "A learned potential's quench, last relaxed in r²SCAN+rVV10 by our DFT code.", "cubic_cell_side_angstrom": 14.888, "positions_angstrom": {"As": [[10.29, 9.65, 7.89], [7.84, 7.2, 6.35], [11.53, 6.33, 6.34], [0.79, 9.96, 4.57], [5.21, 3.27, 6.06], [8.52, 0.92, 2.44], [11.83, 0.61, 1.09], [13.0, 8.14, 5.5], [13.4, 11.88, 6.83], [2.76, 14.59, 1.33], [1.57, 13.6, 14.36], [6.51, 0.49, 3.84], [9.83, 7.25, 7.9], [2.64, 14.39, 12.19], [8.6, 11.93, 5.6], [9.17, 2.72, 8.87], [14.17, 12.6, 2.76], [3.97, 1.67, 7.5], [1.61, 11.99, 3.38], [8.44, 6.26, 1.14], [0.29, 4.75, 1.56], [10.77, 7.51, 11.46], [2.41, 3.39, 8.36], [14.51, 14.7, 4.02], [11.4, 13.0, 0.97], [12.75, 8.33, 12.69]], "Si": [[7.79, 14.2, 0.83], [2.86, 8.75, 4.55], [1.6, 6.75, 1.8], [7.13, 2.39, 1.11], [6.87, 13.05, 4.36], [1.96, 1.83, 12.09], [4.03, 10.44, 11.56], [3.2, 3.23, 10.59], [2.74, 11.53, 14.36], [0.51, 2.03, 8.89], [0.87, 0.74, 2.21], [11.32, 9.31, 10.0], [2.23, 10.56, 1.58], [6.3, 11.19, 8.66], [12.35, 0.54, 3.41], [12.62, 9.68, 7.28], [10.01, 4.03, 10.71], [9.51, 0.88, 10.4], [2.04, 5.2, 13.57], [12.77, 11.8, 4.52], [5.58, 10.42, 6.56], [7.13, 3.66, 9.68], [11.55, 10.29, 13.32]], "Te": [[7.39, 1.82, 5.9], [11.51, 9.66, 3.97], [0.3, 8.89, 1.4], [8.01, 5.56, 11.1], [10.9, 13.58, 4.41], [5.25, 3.59, 2.31], [4.11, 12.08, 9.59], [11.27, 4.06, 2.17], [4.29, 9.47, 2.57], [6.03, 5.01, 7.86], [7.45, 9.61, 5.02], [3.9, 8.58, 6.85], [7.34, 9.56, 10.28], [11.53, 14.47, 9.5], [7.68, 14.22, 10.98], [6.51, 5.95, 2.96], [7.77, 8.25, 14.35], [2.75, 0.72, 5.4], [13.2, 11.94, 14.23], [14.34, 5.28, 14.0], [5.47, 2.14, 10.83], [12.15, 7.32, 0.13], [2.57, 2.82, 14.35], [5.18, 11.41, 13.61], [10.39, 11.26, 11.34], [9.44, 6.01, 4.68], [14.17, 1.38, 0.31], [13.6, 3.08, 7.5], [4.63, 12.5, 5.48], [13.79, 9.22, 9.46], [12.17, 0.73, 7.11], [10.3, 2.19, 12.44], [1.69, 2.71, 3.68], [8.03, 12.93, 8.14], [9.53, 13.52, 14.01], [13.28, 5.74, 3.03], [2.53, 5.62, 11.16], [10.06, 9.5, 0.46], [4.99, 8.21, 10.82], [2.3, 6.32, 4.2], [8.17, 4.17, 14.51], [1.74, 10.04, 12.54], [1.0, 11.03, 6.96], [0.58, 13.43, 10.87], [14.53, 2.3, 11.25], [3.44, 6.75, 0.08], [6.95, 12.12, 1.98], [6.1, 0.69, 14.43], [12.04, 5.51, 10.34], [11.26, 2.55, 4.51], [1.11, 14.49, 8.4]]}}, "density": {"method": "The volume that VASP's r²SCAN+rVV10 gave after the learned potential's quench.", "known_error": "It was about 4% under the measured density in 32 chalcogenide glasses and films.", "g_per_cm3": 4.58}, "thermal_conductivity": {"method": "Calculated by the harmonic theory of Allen and Feldman, in r²SCAN+rVV10 without spin, by our plane-wave PAW DFT code. That relaxed the cell's atoms again at its volume, to 0.003 eV/Å, and found its force constants by perturbation theory, at 300 eV and Γ. They were interpolated to 4×4×4 wavevectors, with the long-ranged forces of the Born charges. A mode's diffusivity sums its couplings to the others by the heat flux, and we gave that sum's delta function a Gaussian's standard deviation of 0.37 meV, which is four spacings of the lower half of the modes. The modes have Bose–Einstein statistics, and the structure is frozen at every temperature. Anharmonicity, the long free paths of sound waves, any electrons' heat and a film's interfaces are left out.", "known_error": "It usually reads low, and it failed its check on changes. For about 35 chalcogenide glasses and films at room temperature, it gave a median of about 0.75 of the measured value, and 0.6 to 1.15 for eight in ten. Most bulk selenides read about 0.7, as did Ge₂Sb₂Te₅, the best-measured film, while one laboratory's films and two Te-rich glasses mostly read high. It followed the changes among bulk Ge–Ga–Se glasses, but among like tellurides it did worse than assuming none. Other temperatures are unchecked, and many such glasses soften or crystallise below 600 K.", "at_300_k_w_per_m_k": 0.12, "along_x_y_and_z_at_300_k_w_per_m_k": [0.0952, 0.126, 0.14], "by_temperature_w_per_m_k": {"100 K": 0.11, "150 K": 0.116, "200 K": 0.118, "250 K": 0.12, "300 K": 0.12, "400 K": 0.121, "500 K": 0.122, "600 K": 0.122}}, "dielectric_response": {"method": "Perturbation theory in r²SCAN+rVV10 by our DFT code, on one shifted k-point, with the ions' part from the harmonic modes at Γ. One soft mode can dominate that part in a cell.", "known_error": "These weren't checked against measurements, and defect levels in a quenched cell's gap can inflate them. In 99 chalcogenide cells the electronic constant was a median 6% above that of a method in VASP, and the static one 9%. In this cell, the program warned that the k-points may be too few for this response.", "electronic_dielectric_constant": 10.4, "static_dielectric_constant": 14.5, "mean_born_charges_e": {"As": -0.06, "Si": 1.78, "Te": -0.77}}, "run_times": ["r²SCAN+rVV10 relaxation, perturbation theory with a field and Allen–Feldman sums in our DFT code (100 atoms): 1,180 s on 16 vCPUs (AMD EPYC)."]}